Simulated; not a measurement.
{"guest": "Mo", "face": "MnP-type RhSi(011)", "about": "Mo in place of Rh, from the face inwards. That bears on whether it gathers at the face of a growing film of RhSi, or is buried in it. The face was cut from the crystal with a = 5.57, b = 3.11, c = 6.39 Å, with Si outermost.", "method": "Plane-wave PAW DFT in VASP 6.6.1, with its usual datasets at 450 eV. rev-vdW-DF2 made the structures, from the proposals of the learned potential PET-MAD. RPBE, BEEF-vdW and r²SCAN+rVV10 are single points on those, with all lengths scaled to each one's own lattice. The face is an ideal one, in a small cell with no other defect, and energies are electronic unless they say otherwise. The slab is Rh32Si32, 9.8 Å thick with its lowest 20 atoms held, in a cell of 0.79 nm² by 23.6 Å. Its k-mesh is 3×3 for structures and 4×4 shifted for energies, which are extrapolated from a Gaussian smearing of 0.2 eV, and have a dipole correction. The slab's runs have no spin, and each state was tested for a magnet from one start in rev-vdW-DF2. Against rev-vdW-DF2's, lengths are +0.8% in RPBE, +0.5% in BEEF-vdW, -0.5% in r²SCAN+rVV10. The guest is counted from solid Mo, and the atom that it replaces from solid Rh, which needn't be in equilibrium with this compound.", "search": "One Rh atom was replaced in each of 3 of its planes. At each site, PET-MAD relaxed 32 starts up to 1.5 Å off the site, and DFT the lowest one or two that stayed within 2.4 Å of it and left the other atoms on theirs. Any structure in which whole planes of the film had slid was set aside, even if lower, since these values are for the unfaulted film. The guest may be lower between the atoms, on top of the face, or where a neighbour has filled the site, none of which is sought here, and nor is any barrier.", "known_errors": ["Our check against measurements, mostly quoted ones, had only lone atoms in pure metals, with no halogen and only two on a lattice site. It added the interstitials' zero-point energies. For the deepest H's energy against the enthalpy of solution in the bulk, in 14 cases (H), rev-vdW-DF2 was off by a mean 0.11 eV (24% of their mean size), and by 21% in the changes between them, which met our mark. The first figure is 42% in RPBE, 52% in BEEF-vdW and 23% in r²SCAN+rVV10. For the face's state against the deepest, beside the enthalpy of segregation, in 15 cases (C, S, Si and H), rev-vdW-DF2 was off by a mean 0.29 eV (23% of their mean size), and by 56% in the changes between them, which missed our mark. The first figure is 25% in RPBE, 25% in BEEF-vdW and 30% in r²SCAN+rVV10. Those on a lattice site were off by 0.70 eV (50%) and 0.75 eV (79%), against measurements that we had marked beforehand as weak.", "In random samples, the differences between a case's states and tops moved by a mean 0.01 eV (1% of their mean size) and at most 0.10 eV, in 174 cases, with two more k-points each way in rev-vdW-DF2. Lone atoms' formation energies then moved by a mean 0.01 eV (1% of their mean size) and at most 0.14 eV, in 171 cases. The Bader charges' grid wasn't tested.", "Our DFT code, a second code with its own datasets, differed on the energies between states and tops by a mean 0.02 eV (1% of their mean size) and at most 0.14 eV, in 122 cases, and in r²SCAN+rVV10 by a mean 0.02 eV (1% of their mean size) and at most 0.15 eV, in 122 cases. It didn't repeat the formation energies.", "On lattice sites, a larger slab moved those differences in rev-vdW-DF2 by a mean 0.11 eV (13% of their mean size) and at most 0.53 eV, in 18 cases, and the formation energies by a mean 0.09 eV (5% of their mean size) and at most 0.59 eV, in 20 cases.", "Between the atoms, a larger slab moved those differences in rev-vdW-DF2 by a mean 0.08 eV (4% of their mean size) and at most 0.37 eV, in 9 cases, and the formation energies by a mean 0.05 eV (4% of their mean size) and at most 0.20 eV, in 9 cases.", "With three times the starts, on the same potential, 1 of 119 states and 1 of 15 tops were new or over 0.05 eV lower."], "sites": [{"site_under_the_outermost_atoms_Å": 0.5, "the_guest_lies": "in the site", "formation_energy_eV": {"rev-vdW-DF2": 2.21, "RPBE": 2.22, "BEEF-vdW": 2.17, "r²SCAN+rVV10": 2.31, "range": "0.14 eV, 6% of their mean size", "signs": "agree"}, "energy_over_that_at_3.3_Å_eV": {"rev-vdW-DF2": 0.28, "RPBE": 0.32, "BEEF-vdW": 0.32, "r²SCAN+rVV10": 0.21, "range": "0.11 eV, 39% of their mean size", "signs": "agree"}, "in_rev-vdW-DF2": {"move_off_the_site_Å": 0.29, "height_over_the_clean_face's_outermost_atoms_Å": -0.24, "nearest_neighbours_Å": {"Si": [2.42, 2.45, 2.51, 2.52, 2.52], "Rh": [2.87, 2.87]}, "bader_charge_e": 0.21, "largest_move_of_a_film_atom_Å": 0.12, "it_and_its_neighbours_Å": "Mo 0.00 0.00 -0.24; Si 0.98 -2.20 0.07; Si -2.38 -0.53 0.06; Si 2.17 -0.51 -1.38; Si -0.16 -1.20 -2.44; Si -0.20 2.21 -1.44; Rh -1.28 -2.51 -0.77; Rh 2.14 1.84 -0.78"}}, {"site_under_the_outermost_atoms_Å": 0.8, "the_guest_lies": "in the site", "formation_energy_eV": {"rev-vdW-DF2": 2.29, "RPBE": 2.29, "BEEF-vdW": 2.27, "r²SCAN+rVV10": 2.45, "range": "0.18 eV, 8% of their mean size", "signs": "agree"}, "energy_over_that_at_3.3_Å_eV": {"rev-vdW-DF2": 0.37, "RPBE": 0.39, "BEEF-vdW": 0.42, "r²SCAN+rVV10": 0.35, "range": "0.07 eV, 18% of their mean size", "signs": "agree"}, "in_rev-vdW-DF2": {"move_off_the_site_Å": 0.04, "height_over_the_clean_face's_outermost_atoms_Å": -0.75, "nearest_neighbours_Å": {"Si": [2.44, 2.44, 2.46, 2.51, 2.51], "Rh": [2.82, 2.85, 2.95]}, "bader_charge_e": 0.28, "largest_move_of_a_film_atom_Å": 0.15, "it_and_its_neighbours_Å": "Mo 0.00 0.00 -0.75; Si -2.25 0.54 0.03; Si 2.30 0.45 -1.42; Si -1.00 2.17 -1.34; Si 0.13 -2.35 0.13; Si -1.08 -1.38 -2.55; Rh -2.13 -1.83 -0.46; Rh 1.29 2.54 -0.57; Rh 1.21 -0.87 -3.29"}}, {"site_under_the_outermost_atoms_Å": 3.3, "the_guest_lies": "in the site", "formation_energy_eV": {"rev-vdW-DF2": 1.92, "RPBE": 1.89, "BEEF-vdW": 1.85, "r²SCAN+rVV10": 2.1, "range": "0.25 eV, 13% of their mean size", "signs": "agree"}, "in_rev-vdW-DF2": {"move_off_the_site_Å": 0.15, "height_over_the_clean_face's_outermost_atoms_Å": -3.19, "nearest_neighbours_Å": {"Si": [2.49, 2.49, 2.51, 2.51, 2.52, 2.53], "Rh": [2.84, 2.85, 2.92, 2.98]}, "bader_charge_e": 0.3, "largest_move_of_a_film_atom_Å": 0.1, "it_and_its_neighbours_Å": "Mo 0.00 0.00 -3.19; Si -0.02 2.40 -2.53; Si 2.37 -0.47 -2.60; Si 1.31 0.36 -5.30; Si -2.22 -0.43 -4.28; Si 1.06 -2.03 -4.24; Si -1.01 -1.38 -1.32; Rh -1.07 0.98 -0.74; Rh -1.24 -2.54 -3.54; Rh 2.21 1.88 -3.50; Rh -2.27 1.90 -3.53"}}], "run_times": ["rev-vdW-DF2 single points on a crystal at several volumes in VASP, 3 runs (1 to 8 atoms): 353 to 872 s each on 16 vCPUs (AMD EPYC).", "RPBE single points on a crystal at several volumes in VASP, 3 runs (1 to 8 atoms): 25 to 295 s each on 16 vCPUs (AMD EPYC, Intel Xeon).", "BEEF-vdW single points on a crystal at several volumes in VASP, 3 runs (1 to 8 atoms): 242 to 846 s each on 16 vCPUs (AMD EPYC, Intel Xeon).", "r²SCAN+rVV10 single points on a crystal at several volumes in VASP, 3 runs (1 to 8 atoms): 82 to 819 s each on 16 vCPUs (AMD EPYC).", "a search with the learned potential PET-MAD, 4 runs (64 atoms): 36 to 65 s each on 16 vCPUs (AMD EPYC, Intel Xeon).", "rev-vdW-DF2 relaxation of a slab in VASP, with the learned potential PET-MAD choosing the steps, 5 runs (64 atoms): 979 to 1,355 s each on 16 vCPUs (AMD EPYC, Intel Xeon).", "rev-vdW-DF2 single point on a slab in VASP, with Bader's charges by critic2, 4 runs (64 atoms): 587 to 759 s each on 16 vCPUs (AMD EPYC).", "RPBE, BEEF-vdW and r²SCAN+rVV10 single points on a slab in VASP, 4 runs (64 atoms): 2,163 to 7,367 s each on 16 vCPUs (AMD EPYC, Intel Xeon).", "rev-vdW-DF2 test for spin in VASP, 4 runs (64 atoms): 1,634 to 2,634 s each on 16 vCPUs (AMD EPYC, Intel Xeon)."]}